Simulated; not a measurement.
{"formula": "C16H16BrF3O2", "space_group": "P2_1", "property": "spin–orbit splittings at the band edges", "method": {"name": "r²SCAN with spin–orbit coupling", "program": "dft", "known_error": "In our tests on 11 semiconductors with no atom heavier than tellurium, r²SCAN's split-off energies were typically 5% under the measured ones (in Carrier and Wei, arXiv:cond-mat/0403409), while its gaps are usually too narrow, and its spin splittings have had only one test against measurement (Sakano et al., arXiv:1205.3005)."}, "notes": ["The bands, and so the gap, were made self-consistent with spin–orbit coupling, with no atom moved.", "Coordinates of k are in the reciprocal axes of the conventional cell.", "The remaining notes are on the crystal's structure and ground state.", "In a crystal of molecules, the gap in r²SCAN+rVV10 was typically 35 to 45% narrower than by G₀W₀ in our tests."], "values": {"r²SCAN_gap_without_the_coupling_eV": 3.32, "r²SCAN_gap_with_the_coupling_eV": 3.32, "valence_top_at": "zone-boundary point k = (0.5, 0, −0.5)", "conduction_bottom_at": "near k = (0.5, 0.46, −0.5)", "valence_spin_splitting_meV": 0, "valence_spin_splitting_coefficient_α_eV_Å": "under 0.05", "conduction_spin_splitting_meV": 1}, "structure": {"cell": {"a": 11.159, "b": 5.325, "c": 12.267, "beta": 100.58}, "sites": [["C", "2a", 0.0032, 0, 0.2893], ["C", "2a", 0.0055, 0.7203, 0.6501], ["C", "2a", 0.0781, 0.2724, 0.4452], ["C", "2a", 0.0879, 0.443, 0.8094], ["C", "2a", 0.1002, 0.8361, 0.3261], ["C", "2a", 0.1167, 0.1746, 0.9685], ["C", "2a", 0.1725, 0.1044, 0.4805], ["C", "2a", 0.1851, 0.887, 0.4216], ["C", "2a", 0.1897, 0.573, 0.8458], ["C", "2a", 0.1973, 0.377, 0.0286], ["C", "2a", 0.2653, 0.2855, 0.1409], ["C", "2a", 0.2734, 0.4987, 0.9503], ["C", "2a", 0.3423, 0.4899, 0.2075], ["C", "2a", 0.3734, 0.3282, 0.9237], ["C", "2a", 0.3803, 0.422, 0.3299], ["C", "2a", 0.4586, 0.1866, 0.3508], ["H", "2a", 0.0701, 0.4423, 0.4916], ["H", "2a", 0.0777, 0.8548, 0.6771], ["H", "2a", 0.109, 0.6658, 0.2801], ["H", "2a", 0.1338, 0.5263, 0.0425], ["H", "2a", 0.1967, 0.2184, 0.1874], ["H", "2a", 0.2119, 0.735, 0.8005], ["H", "2a", 0.2594, 0.7583, 0.4498], ["H", "2a", 0.2901, 0.6658, 0.2003], ["H", "2a", 0.298, 0.3966, 0.3657], ["H", "2a", 0.3214, 0.1221, 0.13], ["H", "2a", 0.3195, 0.6645, 0.9904], ["H", "2a", 0.424, 0.5273, 0.1727], ["H", "2a", 0.4104, 0.0211, 0.3125], ["H", "2a", 0.4302, 0.5805, 0.3735], ["H", "2a", 0.4577, 0.7069, 0.6826], ["H", "2a", 0.4844, 0.1487, 0.4396], ["O", "2a", 0.0616, 0.224, 0.8617], ["O", "2a", 0.0954, 0.9758, 0.0074], ["Br", "2a", 0.2856, 0.1806, 0.6116], ["F", "2a", 0.3297, 0.0979, 0.8898], ["F", "2a", 0.4258, 0.4214, 0.8419], ["F", "2a", 0.4636, 0.2904, 0.0112]], "relaxed_in": "r²SCAN+rVV10", "starting_structure": "a measured one from the Crystallography Open Database"}, "ground_state": {"method": "r²SCAN+rVV10", "program": "dft", "energy_above_hull_meV_per_atom": 193, "magnetic_order": "none"}, "notes_on_the_results": {"notes": ["Without the coupling, neither edge is a threefold level that lies clear of the other bands, so no split-off energy is given.", "Spins at the valence edge: the band's two branches lie within 1 meV of each other. Near the zone-boundary point k = (0.5, 0, −0.5) they have no splitting that is linear in k, or one with a coefficient under 0.05 eV Å. The fit gives about 0.011, which is too small to be resolved here.", "Spins at the conduction edge: the band's two branches lie within 1 meV of each other. The edge lies 0.049 Å⁻¹ from the zone-boundary point k = (0.5, 0.5, −0.5), where time reversal makes them meet, and 2.1 meV lower than the band there. That is more than the splitting, so the edge has been moved by something else, and no linear coefficient describes it.", "The remaining notes are on the crystal's structure and ground state.", "Its volume ends 5% smaller than in the measured structure from which it began. The calculation leaves out thermal and zero-point expansion."]}, "run_times": {"this_property": ["r²SCAN single point, 2 runs (76 atoms): 13 s (16 k-points) and 51 s (60 k-points) on 16 vCPUs.", "r²SCAN single point with band energies, 2 runs (76 atoms, 16 k-points): 29 s (bands at 29 k-points) and 56 s (bands at 48 k-points) on 16 vCPUs.", "r²SCAN+SOC single point with band energies (76 atoms, 16 k-points, with a search for the band edges over many further k-points): 4.5 min on 16 vCPUs (AMD EPYC).", "Together these used 1.9 vCPU-hours."]}}